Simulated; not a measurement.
{"formula": "CaSnV2O8", "space_group": "C2/m", "property": "electronic permittivity and Born charges", "method": {"name": "HSE06 perturbation theory, with the ions held, on the structure from r²SCAN", "program": "dft", "known_error": "In our tests of HSE06 on 19 crystals without moments, the electronic permittivity was typically 2% from the measured one, and at worst 35% too low."}, "notes": ["The indices and the reflectance, at normal incidence, hold well below the gap and above the vibrations, and the polarisability is by Clausius and Mossotti's relation. A single permittivity is a mean over directions, and the single index and the reflectance follow from the mean electronic permittivity. The principal indices are listed lowest first, and the birefringence is their spread.", "Tensors have x along a and y in the plane of a and b, and a Born tensor is that of the atom at its site's listed position, with a row for each direction of the field. An element's sites are numbered in the structure's order.", "The structure's stability wasn't tested in HSE06.", "The values leave out spin–orbit coupling.", "The remaining notes are on the crystal's structure and ground state.", "In our tests on thirteen oxides of pentavalent V, the gap in r²SCAN was from 13% narrower than the measured one to 30% wider, and more often wider."], "values": {"electronic_permittivity": 3.4, "refractive_index": 1.84, "principal_refractive_indices": [1.815, 1.834, 1.882], "birefringence": 0.067, "reflectance_below_the_gap": 0.088, "electronic_polarisability_Å3_per_formula_unit": 18.0, "electronic_permittivity_tensor": [[3.35, 0, -0.02], [0, 3.54, 0], [-0.02, 0, 3.3]], "born_charges_e": [{"site": "Ca", "mean": 2.68, "tensor": [[2.6, 0, 0.52], [0, 2.53, 0], [-0.59, 0, 2.91]]}, {"site": "Sn", "mean": 4.91, "tensor": [[5.11, 0, -1.43], [0, 5.55, 0], [1.08, 0, 4.07]]}, {"site": "V", "mean": 3.81, "tensor": [[3.63, 0, 0.43], [0, 4.21, 0], [-0.33, 0, 3.59]]}, {"site": "O1", "mean": -1.83, "tensor": [[-2.74, 0, -1.25], [0, -0.92, 0], [-1.38, 0, -1.82]]}, {"site": "O2", "mean": -1.54, "tensor": [[-1.49, 0, 0.72], [0, -0.71, 0], [1.25, 0, -2.41]]}, {"site": "O3", "mean": -2.12, "tensor": [[-1.63, -1.27, 0.28], [-1.2, -3.31, 0.38], [0.1, 0.39, -1.42]]}]}, "structure": {"cell": {"a": 8.543, "b": 5.712, "c": 6.95, "beta": 90}, "sites": [["Ca", "2a", 0, 0, 0], ["Sn", "2c", 0, 0, 0.5], ["V", "4i", 0.3629, 0, 0.7299], ["O", "4i", 0.2358, 0, 0.5437], ["O", "4i", 0.2708, 0, 0.936], ["O", "8j", 0.0236, 0.2418, 0.2816]], "relaxed_in": "r²SCAN", "starting_structure": "a calculated one from the Open Quantum Materials Database"}, "ground_state": {"method": "r²SCAN", "program": "dft", "energy_above_hull_meV_per_atom": 2, "magnetic_order": "none"}, "run_times": {"this_property": ["HSE06 single point (12 atoms, 18 k-points): 9 s on 16 vCPUs (AMD EPYC).", "HSE06 DFPT permittivity and Born charges with their ground state (12 atoms, 18 k-points, further k-points of its own for the field's response): 41 s on 16 vCPUs (AMD EPYC).", "Together these used 13 vCPU-minutes."]}}